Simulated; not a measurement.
{"formula": "Rb3Pm3ThSe8", "space_group": "R-3m", "property": "refractive index and optical absorption", "method": {"name": "r²SCAN+rVV10 by independent particles, moved to HSE06's gap, without excitons, local fields, phonons or spin–orbit coupling", "program": "our DFT code", "known_error": "We have no test with 4f electrons held in the core, and in our tests on 54 other crystals with direct gaps over 1.2 eV, it missed the refractive index measured below the gap by 3% on average."}, "notes": ["The 4f electrons of Pm are held in the core, so every transition from or to them is missing, and the real crystal can absorb light below these onsets.", "The onsets share the error of HSE06's gap. In our tests on six semiconductors with 4f electrons in the core, HSE06's gap was narrower than the measured one, mostly an edge of absorption, by 0.35 eV on average and by up to 0.6.", "The remaining notes are on the crystal's structure and ground state.", "Pm is calculated as trivalent, with its 4f electrons held in the core, so their moment and levels are left out. Its PAW file is pslibrary's, regenerated with an added f projector that was set by agreement with VASP.", "The gap in r²SCAN+rVV10 is usually too narrow, but the 4f levels that are left out, above all Pr's and Tb's, can really lie inside a wide gap, and make the real one narrower still.", "With spin–orbit coupling a gap in r²SCAN+rVV10 is usually too narrow, so it needn't be nearer the real one than the gap without.", "The ground state's values with spin–orbit coupling are our DFT code's without it, plus the changes that VASP finds in r²SCAN, since our DFT code can't add it with our PAW files that hold 4f electrons in the core."], "caution": "Some of these results are doubtful; see the notes after them.", "structure": {"cell": {"a": 8.568, "c": 24.002}, "sites": [["Rb", "9d", 0.5, 0, 0.5], ["Pm", "9e", 0.5, 0, 0], ["Th", "3a", 0, 0, 0], ["Se", "6c", 0, 0, 0.2664], ["Se", "18h", 0.1651, 0.8349, 0.0662]], "relaxed_in": "r²SCAN+rVV10", "starting_structure": "a calculated one from the Alexandria database"}, "values": {"refractive_index_at_long_wavelengths": 2.26, "electronic_permittivity": 5.12, "refractive_index_at_589_nm": 2.42, "refractive_index_at_589_nm_by_polarisation": {"across c": 2.49, "along c": 2.27}, "birefringence_at_long_wavelengths": 0.161, "birefringence_at_589_nm": 0.223, "abbe_number": null, "onset_of_direct_absorption_at_1_per_μm_eV": 3.13, "onset_above_band_gap_eV": 0.39, "onset_of_direct_absorption_at_10_per_μm_eV": 3.37, "direct_absorption_at_589_nm_per_μm": 0, "efficiency_of_an_ideal_solar_cell_0.5_μm_thick_by_direct_absorption_percent": 3.2}, "ground_state": {"method": "r²SCAN+rVV10", "program": "our DFT code", "energy_above_hull_meV_per_atom": 18, "magnetic_order_without_4f_moments": "none"}, "notes_on_the_results": {"notes": ["Every transition is moved up by 0.44 eV, which makes the least direct gap 2.75 eV, as in HSE06. That is also its band gap.", "The transition across r²SCAN+rVV10's least direct gap, at Γ, is weak: its Kane energy 2|p|²/m is 0.02 eV, as a mean over polarisations (0.03 across c and 0.00 along c). That is summed over the 2 transitions within about 0.03 eV of the lowest. The first transition at that point whose mean Kane energy is 1 eV or more lies 0.34 eV higher.", "Direct absorption that is under 1 per μm, but can still matter in a thick piece, begins at the least direct gap of 2.75 eV.", "The polarisations' onsets lie close together: their spread, from where one reaches 1 per μm to where all do, is 0.02 eV.", "Up to 10 eV, the mean ε₂, smoothed by 0.1 eV, has peaks of 7.3 at 3.9 eV and 7.9 at 6.7 eV.", "The mean index rises by 0.1496 from 656 to 486 nm, for an Abbe number of 9.5, which doesn't count, since the crystal absorbs at or near those wavelengths.", "Sunlight (AM1.5G) offers 3.5 mA/cm² above the band gap of 2.75 eV, of which a film 500 nm thick on a mirror, with no reflection at its front, absorbs 1.4. With only the radiative loss of a perfect absorber with that gap, a film's efficiency would be 3.2%.", "Spin–orbit coupling, which is left out, narrows the least direct gap by an estimated 0.15 eV, and may move the onsets by as much.", "The remaining notes are on the crystal's structure and ground state.", "The ground state's band edges weren't searched for again with spin–orbit coupling, so its gap with that may be too wide."]}, "run_times": {"this_property": ["Our DFT code, HSE06 single point with band energies (15 atoms, 25 k-points, bands at 3 k-points): 3.2 min on 16 vCPUs (Intel Xeon).", "Our DFT code, r²SCAN+rVV10 single point with independent-particle optics (15 atoms, 50 k-points, 215 bands, k·p interpolation between the k-points): 2.7 min on 4 vCPUs (Intel Xeon).", "Our DFT code, r²SCAN+rVV10 single point with independent-particle optics (15 atoms, 50 k-points, 1 k-point for the optics, 58 empty bands): 71 s on 4 vCPUs (Intel Xeon).", "Together these used 67 vCPU-minutes."]}}